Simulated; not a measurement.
{"material": "amorphous Nb₀.₆Sc₀.₄O₁.₈N₀.₂ on InAs", "family": "amorphous insulators on silicon, germanium and other cubic channels", "design": {"channel": "InAs", "host": "Nb", "guest": "Sc", "share": 0.4, "nitrogen": 0.1}, "what": "one periodic stack of amorphous Nb₀.₆Sc₀.₄O₁.₈N₀.₂ and InAs(001), with two interfaces", "formula": "In48Nb30Sc20As40N12O99", "method": "A stack is periodic, with two abrupt interfaces on InAs(001), and has no native oxide, interlayer, hydrogen or fixed charge. Both of the channel's faces end in In. The insulator has just enough extra anions to take the electrons of the faces' cut bonds. The insulator was melted and quenched between the faces by the learned potential PET-MAD, with every mass set to 25 u, under restraints that keep the channel whole, its back bonds free of anions, the anions apart and the film unpolarised. Then r²SCAN relaxed it for up to about eight steps at one k-point, with the channel's inner planes held, and lined up the two sides by the potentials at their atoms. The insulator's edges are medians over 6 cells of the glass alone, which PET-MAD quenched and r²SCAN relaxed. They are from PBE0 with 1/ε∞ of exact exchange, in one snapshot of PET-MAD's zero-point and 300 K vibrations. The channel's edges are HSE06's at r²SCAN's lattice, with the valence edge raised as spin–orbit coupling raises r²SCAN's. The code is our DFT code, but for the channel's lattice and spin–orbit shift and the glass's ε∞, which are VASP's.", "check_against_measurements": {"summary": "This method failed its check, against internal photoemission from one group on 12 channels and photoemission from seven groups on silicon. Between channels, a change in the insulator's conduction edge over the channel's valence edge was 0.68 eV off (root mean square), where 0.5 was allowed and predicting no change gives 0.70. A change of insulator was 0.69 eV off for electrons, against 0.64, and 0.87 for holes, against 0.92. Without silica, both were about twice as far off as predicting no change. Against internal photoemission, the conduction edges of insulators other than silica lay 0.5 eV too low on silicon, on average, and 0.5 eV too high on germanium. Barriers for holes were 0.7 eV too high on average, and Al₂O₃'s and HfO₂'s on silicon 0.9 to 2.3 eV too high. Nine of the alloy channels weren't compared, SiGe among them. The channel's gap, which the barrier for electrons subtracts, is unchecked, as are the density, the permittivity and the bonds.", "properties": {}}, "caveats": ["The potential feels no long-range field, and it sets where the ions near the interface end up, and so the interface's dipole. Melting eight pairs again in r²SCAN moved their mean barriers by up to 0.7 eV, and the standard errors leave that out.", "A stack has a gap if r²SCAN gives it over 0.3 eV at its one k-point. The others are averaged in, and the mean is unsound if they are the majority.", "By our own rule, a cell is partly crystallised if its cations' strongest Bragg peak is over half a perfect crystal's. Glassy ones have 0.15 to 0.4 of it, and some lie between.", "The hybrid's gaps of these glasses can miss those of real films by about 2 eV either way. Silica's is 9.9 eV against a measured 8.9 (Afanas'ev and Stesmans, 2000)."], "this_stack": {"electron_barrier_ev": 2.372, "hole_barrier_ev": 2.163, "r2scan_gap_at_one_k_point_ev": 1.125}, "mean_of_all_stacks": {"electron_barrier_ev": 2.136, "hole_barrier_ev": 2.397, "percent_with_a_gap": 100.0}, "partly_crystallised": false, "strongest_bragg_peak_of_the_cations": 0.19, "mean_atom_of_the_channel_faces": {"bonds_to_insulator_anions": 2.375, "bonds_to_insulator_cations": 0.125, "bonds_along_the_face": 0.0, "share_with_under_four_bonds": 0.062}, "largest_force_left_ev_angstrom": 0.243, "quench_ps": 14.1, "structure_from_learned_potential": {"lattice_angstrom": [[12.219, 0.0, 0.0], [0.0, 12.219, 0.0], [0.0, 0.0, 35.503]], "sites_fractional": [["In", 0.0032, 0.0427, 0.4322], ["In", 0.2643, 0.236, 0.4407], ["In", 0.0145, 0.4892, 0.4295], ["In", 0.2362, 0.7279, 0.4065], ["In", 0.5099, 0.0056, 0.4289], ["In", 0.7599, 0.2695, 0.4279], ["In", 0.4975, 0.5182, 0.4496], ["In", 0.7218, 0.7335, 0.438], ["As", 0.1406, 0.3632, 0.3881], ["As", 0.377, 0.125, 0.3871], ["As", 0.1106, 0.8879, 0.3879], ["As", 0.3958, 0.612, 0.3836], ["As", 0.6155, 0.3932, 0.3931], ["As", 0.8743, 0.1366, 0.3839], ["As", 0.6343, 0.8734, 0.3888], ["As", 0.871, 0.6223, 0.3947], ["In", 0.0081, 0.2584, 0.3433], ["In", 0.2508, 0.0022, 0.344], ["In", 0.9914, 0.7467, 0.3459], ["In", 0.2498, 0.4953, 0.3438], ["In", 0.5034, 0.2551, 0.3458], ["In", 0.7523, 0.0008, 0.3439], ["In", 0.5065, 0.7548, 0.3434], ["In", 0.75, 0.501, 0.3463], ["As", 0.125, 0.125, 0.3011], ["As", 0.375, 0.375, 0.3011], ["As", 0.125, 0.625, 0.3011], ["As", 0.375, 0.875, 0.3011], ["As", 0.625, 0.125, 0.3011], ["As", 0.875, 0.375, 0.3011], ["As", 0.625, 0.625, 0.3011], ["As", 0.875, 0.875, 0.3011], ["In", 0.0, 0.0, 0.2581], ["In", 0.25, 0.25, 0.2581], ["In", 0.0, 0.5, 0.2581], ["In", 0.25, 0.75, 0.2581], ["In", 0.5, 0.0, 0.2581], ["In", 0.75, 0.25, 0.2581], ["In", 0.5, 0.5, 0.2581], ["In", 0.75, 0.75, 0.2581], ["As", 0.125, 0.375, 0.2151], ["As", 0.375, 0.125, 0.2151], ["As", 0.125, 0.875, 0.2151], ["As", 0.375, 0.625, 0.2151], ["As", 0.625, 0.375, 0.2151], ["As", 0.875, 0.125, 0.2151], ["As", 0.625, 0.875, 0.2151], ["As", 0.875, 0.625, 0.2151], ["In", 0.0, 0.25, 0.1721], ["In", 0.25, 0.0, 0.1721], ["In", 0.0, 0.75, 0.1721], ["In", 0.25, 0.5, 0.1721], ["In", 0.5, 0.25, 0.1721], ["In", 0.75, 0.0, 0.1721], ["In", 0.5, 0.75, 0.1721], ["In", 0.75, 0.5, 0.1721], ["As", 0.125, 0.125, 0.1291], ["As", 0.375, 0.375, 0.1291], ["As", 0.125, 0.625, 0.1291], ["As", 0.375, 0.875, 0.1291], ["As", 0.625, 0.125, 0.1291], ["As", 0.875, 0.375, 0.1291], ["As", 0.625, 0.625, 0.1291], ["As", 0.875, 0.875, 0.1291], ["In", 0.9902, 0.0015, 0.0842], ["In", 0.2387, 0.2628, 0.0893], ["In", 0.9948, 0.506, 0.0871], ["In", 0.2426, 0.7569, 0.0869], ["In", 0.5004, 0.0001, 0.0878], ["In", 0.7471, 0.2537, 0.084], ["In", 0.4931, 0.5092, 0.0855], ["In", 0.7398, 0.7633, 0.085], ["As", 0.1209, 0.3837, 0.0442], ["As", 0.367, 0.1326, 0.0532], ["As", 0.1182, 0.8764, 0.0407], ["As", 0.3643, 0.636, 0.0422], ["As", 0.619, 0.3877, 0.0403], ["As", 0.8572, 0.1197, 0.0371], ["As", 0.6116, 0.8876, 0.0374], ["As", 0.8829, 0.6458, 0.0455], ["In", 0.0145, 0.2332, 0.0055], ["In", 0.2331, 0.0306, 0.0081], ["In", 0.0323, 0.7201, 0.9965], ["In", 0.2429, 0.5064, 0.9978], ["In", 0.4859, 0.2462, 0.0078], ["In", 0.6974, 0.0366, 0.9877], ["In", 0.4387, 0.8022, 0.9994], ["In", 0.759, 0.5214, 0.0055], ["O", 0.2268, 0.0107, 0.725], ["O", 0.6214, 0.9533, 0.7591], ["N", 0.8721, 0.9969, 0.4735], ["O", 0.5357, 0.1418, 0.5344], ["Nb", 0.2358, 0.18, 0.7753], ["Nb", 0.1515, 0.9131, 0.8372], ["O", 0.2268, 0.0596, 0.8091], ["N", 0.0697, 0.9435, 0.5087], ["Nb", 0.5377, 0.2294, 0.8394], ["O", 0.4592, 0.9088, 0.4756], ["O", 0.2386, 0.93, 0.6479], ["O", 0.287, 0.9575, 0.8683], ["O", 0.7496, 0.3563, 0.9239], ["O", 0.5328, 0.7227, 0.95], ["O", 0.4576, 0.9369, 0.8034], ["Nb", 0.9043, 0.3072, 0.4993], ["O", 0.3798, 0.1842, 0.762], ["O", 0.9614, 0.0635, 0.7481], ["Sc", 0.2148, 0.8651, 0.7551], ["O", 0.1288, 0.2185, 0.8926], ["O", 0.4321, 0.1221, 0.8563], ["O", 0.9876, 0.6224, 0.5697], ["Sc", 0.9521, 0.7578, 0.5947], ["Nb", 0.678, 0.7451, 0.9359], ["O", 0.6994, 0.2675, 0.8413], ["Sc", 0.834, 0.2631, 0.8056], ["O", 0.6228, 0.1111, 0.4586], ["Nb", 0.5339, 0.224, 0.4882], ["O", 0.9355, 0.9986, 0.9263], ["O", 0.8415, 0.6289, 0.8501], ["Nb", 0.9263, 0.861, 0.5013], ["O", 0.1003, 0.7941, 0.8684], ["O", 0.9048, 0.4189, 0.8166], ["O", 0.4978, 0.5717, 0.8825], ["N", 0.1615, 0.1669, 0.9806], ["O", 0.2497, 0.7972, 0.8067], ["O", 0.1568, 0.4433, 0.8656], ["O", 0.257, 0.0787, 0.5319], ["O", 0.7711, 0.0998, 0.5494], ["O", 0.2971, 0.099, 0.9204], ["O", 0.888, 0.7642, 0.7187], ["N", 0.0864, 0.7402, 0.6424], ["Nb", 0.2931, 0.3849, 0.8461], ["O", 0.9837, 0.4892, 0.912], ["Sc", 0.0385, 0.334, 0.8467], ["O", 0.7748, 0.7054, 0.5886], ["O", 0.2805, 0.394, 0.4675], ["O", 0.1225, 0.7847, 0.7198], ["O", 0.5674, 0.718, 0.6248], ["O", 0.3268, 0.2944, 0.8869], ["O", 0.7387, 0.1159, 0.9322], ["O", 0.9673, 0.2461, 0.9481], ["Nb", 0.785, 0.773, 0.8379], ["O", 0.5372, 0.7487, 0.5387], ["O", 0.7467, 0.6297, 0.959], ["Nb", 0.6881, 0.9921, 0.8048], ["O", 0.4658, 0.9726, 0.9156], ["O", 0.9785, 0.7743, 0.9449], ["O", 0.6485, 0.8232, 0.8169], ["Nb", 0.3976, 0.6433, 0.9206], ["O", 0.0032, 0.2021, 0.5184], ["O", 0.1613, 0.9125, 0.9302], ["N", 0.7664, 0.2376, 0.4891], ["O", 0.5792, 0.2263, 0.8946], ["O", 0.63, 0.7229, 0.7419], ["O", 0.3805, 0.2579, 0.9604], ["Sc", 0.0776, 0.0845, 0.7084], ["Nb", 0.8485, 0.1544, 0.7254], ["O", 0.9472, 0.1813, 0.689], ["O", 0.0693, 0.4646, 0.4862], ["Nb", 0.6131, 0.0189, 0.6725], ["O", 0.2691, 0.6201, 0.8922], ["O", 0.8707, 0.846, 0.8789], ["O", 0.9045, 0.2919, 0.8824], ["O", 0.6523, 0.8799, 0.5921], ["Nb", 0.7219, 0.7566, 0.6353], ["Nb", 0.0417, 0.507, 0.5409], ["O", 0.4837, 0.0497, 0.7032], ["N", 0.2127, 0.2845, 0.8168], ["O", 0.6145, 0.0865, 0.6272], ["Sc", 0.1408, 0.5292, 0.9173], ["O", 0.1112, 0.416, 0.5687], ["Sc", 0.4768, 0.0504, 0.762], ["Nb", 0.0082, 0.8087, 0.6856], ["Nb", 0.1988, 0.8148, 0.6181], ["O", 0.8969, 0.4238, 0.5317], ["O", 0.352, 0.9455, 0.9775], ["O", 0.0764, 0.919, 0.7904], ["O", 0.8305, 0.9161, 0.8134], ["O", 0.7185, 0.8911, 0.9484], ["N", 0.3759, 0.6114, 0.4811], ["O", 0.7858, 0.7742, 0.4903], ["O", 0.9106, 0.3552, 0.4478], ["Nb", 0.0183, 0.8729, 0.9084], ["O", 0.9832, 0.2025, 0.8173], ["O", 0.6421, 0.9974, 0.8581], ["O", 0.6821, 0.8849, 0.6689], ["Sc", 0.9548, 0.0355, 0.8059], ["Nb", 0.2309, 0.2427, 0.9413], ["O", 0.5799, 0.1334, 0.7982], ["O", 0.3995, 0.7917, 0.8816], ["O", 0.3297, 0.7642, 0.9489], ["Sc", 0.464, 0.1385, 0.9262], ["Sc", 0.2577, 0.1323, 0.864], ["O", 0.8329, 0.1079, 0.8694], ["O", 0.0192, 0.7456, 0.4895], ["O", 0.5566, 0.125, 0.9745], ["Nb", 0.4515, 0.7556, 0.4959], ["O", 0.6837, 0.7447, 0.8846], ["O", 0.3424, 0.7607, 0.603], ["Sc", 0.7791, 0.9775, 0.8995], ["N", 0.6624, 0.5115, 0.8183], ["Nb", 0.742, 0.2258, 0.894], ["O", 0.6623, 0.9501, 0.518], ["Nb", 0.8086, 0.5416, 0.8062], ["Sc", 0.9839, 0.1356, 0.8975], ["Sc", 0.5199, 0.8031, 0.7736], ["O", 0.8132, 0.7028, 0.7885], ["N", 0.1396, 0.122, 0.4579], ["O", 0.4701, 0.914, 0.647], ["O", 0.4736, 0.671, 0.8087], ["O", 0.7362, 0.6537, 0.6758], ["Sc", 0.3529, 0.9502, 0.6907], ["O", 0.8265, 0.2842, 0.7501], ["Sc", 0.4061, 0.0282, 0.5198], ["Nb", 0.1191, 0.0884, 0.5094], ["N", 0.4018, 0.169, 0.4747], ["Nb", 0.5138, 0.5298, 0.8317], ["O", 0.1894, 0.3955, 0.9479], ["O", 0.8801, 0.8558, 0.5513], ["O", 0.7937, 0.102, 0.7885], ["Nb", 0.7518, 0.0692, 0.4991], ["N", 0.0533, 0.0096, 0.8613], ["O", 0.1309, 0.6063, 0.9695], ["O", 0.1427, 0.214, 0.737], ["Nb", 0.4836, 0.8326, 0.6034], ["O", 0.7987, 0.5355, 0.75], ["O", 0.8832, 0.422, 0.9847], ["N", 0.4709, 0.3652, 0.8293], ["O", 0.5334, 0.3758, 0.4814], ["O", 0.3361, 0.5289, 0.8265], ["Nb", 0.2366, 0.5343, 0.4803], ["O", 0.1128, 0.8316, 0.5741], ["O", 0.7183, 0.1006, 0.7008], ["O", 0.5707, 0.6802, 0.4604], ["Nb", 0.3192, 0.9078, 0.9232], ["Sc", 0.3242, 0.6943, 0.8392], ["O", 0.177, 0.6066, 0.525], ["O", 0.3725, 0.5396, 0.9557], ["Sc", 0.6267, 0.0363, 0.5716], ["O", 0.4655, 0.9553, 0.5675], ["O", 0.1651, 0.605, 0.439], ["Nb", 0.9022, 0.3813, 0.9349], ["Sc", 0.1531, 0.7811, 0.5216], ["O", 0.3839, 0.8574, 0.736], ["O", 0.3136, 0.804, 0.5133], ["Sc", 0.7082, 0.7995, 0.5437], ["Nb", 0.7658, 0.6736, 0.729], ["O", 0.0168, 0.9547, 0.6795], ["Sc", 0.4727, 0.9416, 0.8583], ["O", 0.8766, 0.8004, 0.6434]]}, "structure_after_r2scan": {"lattice_angstrom": [[12.219, 0.0, 0.0], [0.0, 12.219, 0.0], [0.0, 0.0, 35.503]], "sites_fractional": [["In", 0.0103, 0.0311, 0.43], ["In", 0.2776, 0.2161, 0.4413], ["In", 0.0253, 0.4801, 0.4318], ["In", 0.2433, 0.7221, 0.4173], ["In", 0.5135, 0.0043, 0.4321], ["In", 0.7727, 0.2653, 0.4285], ["In", 0.5152, 0.5007, 0.4459], ["In", 0.7306, 0.7351, 0.436], ["As", 0.1491, 0.3561, 0.3888], ["As", 0.3836, 0.1177, 0.3855], ["As", 0.1186, 0.8756, 0.3901], ["As", 0.3969, 0.6116, 0.386], ["As", 0.626, 0.3847, 0.3918], ["As", 0.8806, 0.1327, 0.3831], ["As", 0.6338, 0.8731, 0.389], ["As", 0.8802, 0.6185, 0.3953], ["In", 0.0107, 0.2603, 0.3439], ["In", 0.2488, 0.9979, 0.3447], ["In", 0.9935, 0.7455, 0.3465], ["In", 0.2507, 0.4969, 0.3454], ["In", 0.5037, 0.2545, 0.3456], ["In", 0.7525, 0.0004, 0.3446], ["In", 0.5042, 0.7532, 0.3444], ["In", 0.7549, 0.5039, 0.3465], ["As", 0.125, 0.125, 0.3011], ["As", 0.375, 0.375, 0.3011], ["As", 0.125, 0.625, 0.3011], ["As", 0.375, 0.875, 0.3011], ["As", 0.625, 0.125, 0.3011], ["As", 0.875, 0.375, 0.3011], ["As", 0.625, 0.625, 0.3011], ["As", 0.875, 0.875, 0.3011], ["In", 0.0, 0.0, 0.2581], ["In", 0.25, 0.25, 0.2581], ["In", 0.0, 0.5, 0.2581], ["In", 0.25, 0.75, 0.2581], ["In", 0.5, 0.0, 0.2581], ["In", 0.75, 0.25, 0.2581], ["In", 0.5, 0.5, 0.2581], ["In", 0.75, 0.75, 0.2581], ["As", 0.125, 0.375, 0.2151], ["As", 0.375, 0.125, 0.2151], ["As", 0.125, 0.875, 0.2151], ["As", 0.375, 0.625, 0.2151], ["As", 0.625, 0.375, 0.2151], ["As", 0.875, 0.125, 0.2151], ["As", 0.625, 0.875, 0.2151], ["As", 0.875, 0.625, 0.2151], ["In", 0.0, 0.25, 0.1721], ["In", 0.25, 0.0, 0.1721], ["In", 0.0, 0.75, 0.1721], ["In", 0.25, 0.5, 0.1721], ["In", 0.5, 0.25, 0.1721], ["In", 0.75, 0.0, 0.1721], ["In", 0.5, 0.75, 0.1721], ["In", 0.75, 0.5, 0.1721], ["As", 0.125, 0.125, 0.1291], ["As", 0.375, 0.375, 0.1291], ["As", 0.125, 0.625, 0.1291], ["As", 0.375, 0.875, 0.1291], ["As", 0.625, 0.125, 0.1291], ["As", 0.875, 0.375, 0.1291], ["As", 0.625, 0.625, 0.1291], ["As", 0.875, 0.875, 0.1291], ["In", 0.9923, 0.9979, 0.0835], ["In", 0.2422, 0.259, 0.0882], ["In", 0.999, 0.5016, 0.0864], ["In", 0.2462, 0.7526, 0.0859], ["In", 0.5032, 0.9966, 0.0868], ["In", 0.7498, 0.25, 0.0835], ["In", 0.4954, 0.506, 0.0845], ["In", 0.7431, 0.7597, 0.0843], ["As", 0.1218, 0.3765, 0.0422], ["As", 0.3661, 0.1241, 0.0517], ["As", 0.1176, 0.8669, 0.0395], ["As", 0.3627, 0.6263, 0.0405], ["As", 0.6195, 0.3802, 0.0387], ["As", 0.8571, 0.1121, 0.0367], ["As", 0.6114, 0.8777, 0.0365], ["As", 0.8862, 0.6406, 0.0447], ["In", 0.0191, 0.2194, 0.0049], ["In", 0.2353, 0.0177, 0.0057], ["In", 0.0372, 0.7052, 0.9942], ["In", 0.2442, 0.4937, 0.9942], ["In", 0.4865, 0.235, 0.0058], ["In", 0.6972, 0.0217, 0.9863], ["In", 0.4408, 0.7875, 0.9974], ["In", 0.7625, 0.5125, 0.0055], ["O", 0.235, 0.0088, 0.7239], ["O", 0.6372, 0.9336, 0.7565], ["N", 0.8879, 0.9826, 0.472], ["O", 0.5499, 0.1341, 0.5358], ["Nb", 0.2509, 0.1504, 0.7693], ["Nb", 0.1581, 0.8889, 0.8361], ["O", 0.2388, 0.028, 0.8038], ["N", 0.0852, 0.922, 0.5074], ["Nb", 0.5424, 0.2071, 0.8377], ["O", 0.4716, 0.8969, 0.4778], ["O", 0.2518, 0.92, 0.6449], ["O", 0.2924, 0.939, 0.8668], ["O", 0.7468, 0.3354, 0.9271], ["O", 0.5355, 0.7077, 0.9487], ["O", 0.4844, 0.9157, 0.8033], ["Nb", 0.9322, 0.3037, 0.4999], ["O", 0.3955, 0.1595, 0.7581], ["O", 0.9771, 0.0562, 0.7484], ["Sc", 0.2273, 0.8649, 0.7556], ["O", 0.1285, 0.2083, 0.8912], ["O", 0.4355, 0.1001, 0.8546], ["O", 0.0012, 0.6109, 0.5688], ["Sc", 0.9645, 0.7476, 0.5933], ["Nb", 0.6816, 0.7291, 0.9343], ["O", 0.6994, 0.2508, 0.8423], ["Sc", 0.8402, 0.2393, 0.8103], ["O", 0.6417, 0.101, 0.4593], ["Nb", 0.5511, 0.2091, 0.4884], ["O", 0.9415, 0.9881, 0.9223], ["O", 0.852, 0.6098, 0.8483], ["Nb", 0.9386, 0.8471, 0.4993], ["O", 0.1058, 0.7747, 0.8684], ["O", 0.9083, 0.4006, 0.8176], ["O", 0.5038, 0.557, 0.8807], ["N", 0.1619, 0.1531, 0.9786], ["O", 0.2624, 0.782, 0.8054], ["O", 0.1682, 0.4273, 0.8605], ["O", 0.269, 0.0652, 0.5305], ["O", 0.7897, 0.0882, 0.5498], ["O", 0.2962, 0.0836, 0.918], ["O", 0.9067, 0.744, 0.7169], ["N", 0.1012, 0.729, 0.6419], ["Nb", 0.3044, 0.3603, 0.8425], ["O", 0.9959, 0.4491, 0.903], ["Sc", 0.0315, 0.3352, 0.8531], ["O", 0.7876, 0.6954, 0.5871], ["O", 0.2851, 0.3668, 0.4712], ["O", 0.1417, 0.7824, 0.7189], ["O", 0.5814, 0.7055, 0.6233], ["O", 0.3302, 0.2743, 0.8849], ["O", 0.7405, 0.0946, 0.9323], ["O", 0.9638, 0.2343, 0.9486], ["Nb", 0.7964, 0.7524, 0.8363], ["O", 0.5421, 0.7412, 0.537], ["O", 0.7507, 0.6168, 0.9582], ["Nb", 0.6938, 0.9702, 0.8039], ["O", 0.467, 0.9552, 0.9153], ["O", 0.9785, 0.7654, 0.9444], ["O", 0.6626, 0.7988, 0.8137], ["Nb", 0.4045, 0.6259, 0.9188], ["O", 0.021, 0.1876, 0.5169], ["O", 0.1646, 0.8984, 0.9296], ["N", 0.7929, 0.2253, 0.4874], ["O", 0.5781, 0.2036, 0.8938], ["O", 0.6455, 0.7049, 0.7397], ["O", 0.3807, 0.2419, 0.9585], ["Sc", 0.0825, 0.0835, 0.7054], ["Nb", 0.855, 0.1426, 0.728], ["O", 0.9487, 0.1737, 0.6901], ["O", 0.0606, 0.4265, 0.4906], ["Nb", 0.6279, 0.0067, 0.6717], ["O", 0.2768, 0.6009, 0.8899], ["O", 0.8798, 0.8298, 0.8773], ["O", 0.8928, 0.2746, 0.8826], ["O", 0.6652, 0.8681, 0.5907], ["Nb", 0.7369, 0.745, 0.6344], ["Nb", 0.0523, 0.485, 0.5453], ["O", 0.4963, 0.0397, 0.7003], ["N", 0.2425, 0.2492, 0.8138], ["O", 0.6326, 0.0738, 0.6267], ["Sc", 0.1477, 0.5097, 0.913], ["O", 0.1273, 0.4044, 0.5751], ["Sc", 0.4888, 0.0236, 0.7587], ["Nb", 0.0247, 0.7989, 0.6852], ["Nb", 0.2128, 0.8018, 0.6162], ["O", 0.9111, 0.3948, 0.5402], ["O", 0.3528, 0.9293, 0.9761], ["O", 0.08, 0.8946, 0.7899], ["O", 0.8397, 0.8979, 0.8121], ["O", 0.7221, 0.8735, 0.9473], ["N", 0.3984, 0.5773, 0.4823], ["O", 0.7945, 0.7632, 0.4889], ["O", 0.9088, 0.3603, 0.4474], ["Nb", 0.0223, 0.8595, 0.9072], ["O", 0.9895, 0.1834, 0.8255], ["O", 0.6472, 0.9703, 0.8576], ["O", 0.6943, 0.8707, 0.6677], ["Sc", 0.9644, 0.0148, 0.8045], ["Nb", 0.2313, 0.2265, 0.9386], ["O", 0.5895, 0.1113, 0.7973], ["O", 0.4026, 0.7736, 0.8804], ["O", 0.3319, 0.7462, 0.9475], ["Sc", 0.4621, 0.1207, 0.9254], ["Sc", 0.2596, 0.1147, 0.8599], ["O", 0.826, 0.0909, 0.8677], ["O", 0.0272, 0.7269, 0.487], ["O", 0.5564, 0.1114, 0.9739], ["Nb", 0.4658, 0.7403, 0.4926], ["O", 0.693, 0.7284, 0.8831], ["O", 0.3554, 0.7481, 0.6005], ["Sc", 0.7823, 0.9585, 0.8983], ["N", 0.6687, 0.4974, 0.815], ["Nb", 0.7391, 0.2079, 0.8954], ["O", 0.6772, 0.944, 0.5176], ["Nb", 0.8161, 0.5225, 0.8035], ["Sc", 0.9861, 0.1194, 0.8891], ["Sc", 0.5357, 0.7811, 0.7723], ["O", 0.8265, 0.6833, 0.7865], ["N", 0.1515, 0.1022, 0.4564], ["O", 0.4826, 0.9, 0.6462], ["O", 0.4816, 0.6542, 0.807], ["O", 0.7525, 0.6392, 0.6738], ["Sc", 0.3635, 0.9455, 0.6881], ["O", 0.8358, 0.2688, 0.7545], ["Sc", 0.422, 0.0204, 0.5211], ["Nb", 0.1319, 0.0685, 0.5079], ["N", 0.4217, 0.1462, 0.4732], ["Nb", 0.5202, 0.5107, 0.8298], ["O", 0.1947, 0.3809, 0.9453], ["O", 0.8929, 0.8432, 0.5494], ["O", 0.8033, 0.0824, 0.7881], ["Nb", 0.7734, 0.0634, 0.4993], ["N", 0.0636, 0.9925, 0.8586], ["O", 0.1293, 0.5896, 0.9652], ["O", 0.1558, 0.2062, 0.7346], ["Nb", 0.4972, 0.8193, 0.6024], ["O", 0.8109, 0.517, 0.7476], ["O", 0.8909, 0.4265, 0.9812], ["N", 0.4798, 0.3461, 0.8284], ["O", 0.5506, 0.3582, 0.4792], ["O", 0.348, 0.5083, 0.8233], ["Nb", 0.2594, 0.5113, 0.4834], ["O", 0.1272, 0.8147, 0.5722], ["O", 0.728, 0.0863, 0.7023], ["O", 0.5776, 0.6756, 0.4579], ["Nb", 0.3212, 0.8887, 0.9217], ["Sc", 0.3342, 0.6738, 0.8368], ["O", 0.1859, 0.5793, 0.5252], ["O", 0.377, 0.524, 0.9544], ["Sc", 0.6437, 0.0257, 0.5707], ["O", 0.4788, 0.9437, 0.5672], ["O", 0.1783, 0.5818, 0.4437], ["Nb", 0.9013, 0.365, 0.934], ["Sc", 0.1594, 0.7575, 0.5192], ["O", 0.3986, 0.865, 0.7365], ["O", 0.3114, 0.7686, 0.4986], ["Sc", 0.7202, 0.7912, 0.5421], ["Nb", 0.7818, 0.6559, 0.7269], ["O", 0.0273, 0.9454, 0.6789], ["Sc", 0.4757, 0.9252, 0.8578], ["O", 0.89, 0.7906, 0.642]]}, "definitions": "The barrier for holes is the channel's valence edge less the insulator's, and that for electrons is the insulator's conduction edge less the channel's. By our own rule, the glass's valence edge passes over one filled level for every 20 anions, which in oxides usually puts it 0.2 to 0.7 eV under the highest, and with nitrogen can put it further. Its conduction edge passes over up to as many empty levels that are spread over fewer than ten atoms.", "run_times": ["r²SCAN and HSE06 on the channel's crystal in our DFT code (8 atoms): 52 s on 16 vCPUs (AMD EPYC).", "melt, quench and vibrations of the glass with PET-MAD, 6 runs (105 atoms): 1,361 to 3,015 s each on 4 vCPUs (AMD EPYC, Intel Xeon).", "r²SCAN relaxation of the glass in our DFT code, 6 runs (105 atoms): 196 to 977 s each on 16 vCPUs (AMD EPYC, Intel Xeon).", "levels of the glass in our DFT code, once with HSE06 and twice with dielectric-dependent PBE0, 6 runs (105 atoms): 303 to 821 s each on 16 vCPUs (AMD EPYC, Intel Xeon).", "melt and quench of the insulator on the channel with PET-MAD, 10 runs (249 atoms): 720 to 1,982 s each on 16 vCPUs (AMD EPYC, Intel Xeon).", "r²SCAN relaxation of the stack in our DFT code, 10 runs (249 atoms): 350 to 1,482 s each on 16 vCPUs (AMD EPYC, Intel Xeon)."]}